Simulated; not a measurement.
{"material": "amorphous Hf₆₁Al₂₄Ti₁₀La₅ oxide", "family": "amorphous high-κ oxides", "design": {"base": "Hf", "second": "Al", "second_percent": 24, "third": "Ti", "third_percent": 10, "fourth": "La", "fourth_percent": 5, "nitrogen": 0}, "nominal_atomic_percent": {"Al": 8.41, "Hf": 21.37, "La": 1.75, "O": 64.97, "Ti": 3.5}, "method": "One cell of this glass, which learned potentials quenched from the melt and DFT then relaxed. One cell's values scatter about the glass's. Springs kept the hot anions from pairing. So fast a quench leaves more disorder than a real glass has, and the composition may really crystallise or unmix. VASP then calculated the cells in r²SCAN+rVV10 at one k-point, without spin. A cell counts as relaxed if no force is over 0.15 eV/Å. A learned potential proposes how the ions follow a strain or a field, and directions in which it slides are pinned. That can leave one cell's modulus a fifth too high. The moduli are Voigt's averages, an upper bound. Neighbours are counted within 1.32 times the cation's usual distance to its three nearest anions, and their means are over the cations. The mean bond length averages each kind of bond's median. The formation energy is from the elements' crystals and molecules, whose runs had their own cutoff and k-meshes, with no correction. The electrons' responses are plain r²SCAN's. The spectrum is of independent electrons on a finer mesh, with the empty bands raised by HSE06's shift. Tauc's line is fitted where α is 30,000 to 200,000 per cm, and no gap is given where it ends well below the cells' lowest transitions. The index is at 633 nm, from ε∞ in a finite field, with that spectrum's dispersion.", "check_against_measurements": {"summary": "Against measurements on dense films and bulk glasses of oxides and oxynitrides, this method's mean error, and its root-mean-square error in a change, were: density 1% low and 5% (45 cases); Young's modulus 18% low and 21% (29 cases); index 1% high and 3% (34 cases); dielectric constant κ 3% low and 37% (76 cases); Tauc gap 13% low and 23% (31 cases, and 1 with no value). Over amorphous materials of all sorts, they were 1% high and 2% for 50 bond lengths, and 1% high and 13% for 53 coordination numbers. No formation energy or thermal conductivity was compared.", "properties": {"density": {"bar": "met", "least_change_taken_as_resolved": "12%"}, "Young's modulus": {"bar": "missed, with an error in a change of 21% (23% among films), against a bar of 11% and 64% for predicting no change", "least_change_taken_as_resolved": "26%"}, "refractive index": {"bar": "missed, with an error in a change of 4.1% among films, against a bar of 3.5% and 19% for predicting no change", "least_change_taken_as_resolved": "7%"}, "dielectric constant κ": {"bar": "missed, with an error in a change of 37% (45% among films), against a bar of 15% and 90% for predicting no change", "least_change_taken_as_resolved": "57%"}, "Tauc gap": {"bar": "missed, with an error in a change of 23%, against a bar of 9% and 39% for predicting no change", "least_change_taken_as_resolved": "26%"}, "mean bond length": {"bar": "missed, with an error in a change of 2.7% among films, against a bar of 2% and 22% for predicting no change", "least_change_taken_as_resolved": "4%"}, "mean coordination number": {"bar": "missed, with an error in a change of 13% (15% among films), against a bar of 10% and 69% for predicting no change", "least_change_taken_as_resolved": "17%"}}}, "atoms_in_the_cell": {"Al": 8, "Hf": 21, "La": 2, "O": 63, "Ti": 3}, "density_g_per_cm3": 7.953, "youngs_modulus_gpa": 141.882, "mean_coordination": 6.147, "mean_bond_length_angstrom": 2.093, "formation_energy_ev_per_atom": -3.602, "bulk_modulus_gpa": 138.018, "shear_modulus_gpa": 53.393, "failures": [], "structure_from_the_learned_potential": {"cubic_cell_side_angstrom": 10.447, "positions_angstrom": {"Al": [[1.188, 6.186, 5.935], [5.212, 9.397, 4.612], [1.524, 8.637, 4.016], [8.245, 1.873, 6.634], [0.45, 5.159, 10.439], [7.676, 0.841, 9.493], [6.138, 7.222, 8.156], [0.485, 3.302, 6.695]], "Hf": [[3.33, 6.279, 9.022], [1.497, 8.224, 1.184], [8.811, 9.658, 2.197], [1.335, 3.896, 3.804], [9.008, 5.23, 7.956], [4.009, 3.686, 5.951], [6.186, 1.453, 3.735], [8.3, 3.344, 0.86], [3.481, 0.499, 9.851], [9.534, 6.249, 2.874], [5.859, 9.265, 0.832], [2.311, 3.267, 9.007], [4.229, 6.628, 3.441], [6.391, 6.003, 0.761], [5.481, 10.417, 7.342], [2.662, 0.767, 5.994], [0.491, 1.266, 0.53], [8.853, 8.055, 10.019], [9.324, 2.061, 3.62], [5.775, 3.658, 8.99], [2.859, 0.988, 2.733]], "La": [[6.919, 4.936, 5.036], [8.497, 8.496, 5.935]], "O": [[2.626, 7.827, 10.113], [7.391, 6.278, 7.24], [9.037, 3.437, 6.987], [4.085, 10.158, 1.152], [1.409, 0.202, 9.418], [1.904, 10.337, 4.278], [9.989, 6.321, 6.586], [10.27, 3.487, 0.317], [7.655, 4.52, 9.509], [2.201, 4.965, 10.158], [2.684, 7.928, 2.828], [6.656, 8.756, 7.314], [4.391, 7.674, 7.904], [5.318, 3.261, 4.27], [8.127, 5.241, 1.515], [7.083, 1.239, 7.82], [2.029, 6.765, 7.573], [9.454, 8.884, 8.271], [9.471, 0.61, 6.697], [6.966, 2.254, 10.226], [5.128, 7.445, 1.429], [8.23, 7.737, 1.629], [2.076, 7.678, 5.376], [5.526, 10.255, 9.462], [9.768, 4.079, 3.033], [2.795, 2.418, 4.6], [9.049, 0.074, 3.967], [7.744, 2.294, 5.001], [1.688, 2.074, 7.32], [5.553, 7.792, 4.228], [4.589, 2.068, 2.162], [4.382, 5.515, 5.166], [6.738, 10.122, 2.476], [1.097, 2.182, 2.579], [9.756, 6.261, 9.552], [3.13, 4.673, 2.805], [1.803, 4.446, 5.884], [4.007, 9.392, 5.891], [0.722, 5.854, 4.13], [3.474, 10.208, 7.969], [5.899, 3.831, 6.978], [0.529, 6.383, 1.308], [3.58, 4.392, 7.953], [2.35, 2.122, 0.265], [10.437, 8.34, 3.146], [8.3, 6.704, 4.356], [1.604, 10.291, 1.61], [9.485, 1.118, 9.365], [4.454, 0.263, 3.787], [4.451, 1.616, 6.404], [5.329, 4.242, 0.653], [1.352, 9.68, 6.875], [6.472, 10.407, 5.321], [7.428, 2.652, 2.594], [6.853, 7.601, 9.822], [5.786, 5.422, 2.813], [9.224, 1.253, 1.632], [0.564, 4.194, 8.296], [7.795, 9.878, 0.129], [10.186, 9.162, 0.577], [5.364, 5.78, 9.217], [4.243, 2.238, 9.13], [0.163, 2.652, 5.065]], "Ti": [[2.806, 8.434, 7.048], [0.019, 10.409, 8.082], [4.714, 3.837, 2.401]]}}, "structure_relaxed_by_dft": {"cubic_cell_side_angstrom": 10.404, "positions_angstrom": {"Al": [[1.186, 6.166, 5.914], [5.188, 9.355, 4.587], [1.508, 8.605, 3.995], [8.193, 1.88, 6.622], [0.462, 5.122, 10.35], [7.621, 0.831, 9.463], [6.118, 7.199, 8.113], [0.489, 3.31, 6.69]], "Hf": [[3.338, 6.245, 8.987], [1.5, 8.191, 1.164], [8.764, 9.609, 2.189], [1.335, 3.882, 3.79], [8.958, 5.217, 7.927], [4.008, 3.675, 5.92], [6.162, 1.449, 3.732], [8.273, 3.311, 0.861], [3.458, 0.459, 9.826], [9.501, 6.216, 2.838], [5.829, 9.211, 0.84], [2.326, 3.229, 8.992], [4.21, 6.602, 3.407], [6.377, 5.97, 0.748], [5.44, 10.383, 7.313], [2.636, 0.767, 5.95], [0.481, 1.271, 0.535], [8.815, 8.025, 9.962], [9.296, 2.046, 3.621], [5.748, 3.62, 8.943], [2.859, 0.99, 2.698]], "La": [[6.91, 4.924, 5.009], [8.452, 8.493, 5.886]], "O": [[2.642, 7.842, 10.037], [7.358, 6.262, 7.194], [9.008, 3.422, 6.975], [4.065, 10.109, 1.187], [1.391, 0.227, 9.376], [1.881, 10.302, 4.238], [9.946, 6.294, 6.555], [10.252, 3.453, 0.323], [7.621, 4.497, 9.478], [2.222, 4.939, 10.127], [2.669, 7.895, 2.812], [6.637, 8.736, 7.299], [4.378, 7.627, 7.836], [5.289, 3.249, 4.25], [8.107, 5.207, 1.506], [7.027, 1.261, 7.805], [2.017, 6.731, 7.553], [9.429, 8.84, 8.223], [9.399, 0.607, 6.664], [6.913, 2.233, 10.208], [5.079, 7.395, 1.41], [8.174, 7.693, 1.606], [2.056, 7.657, 5.36], [5.485, 10.186, 9.433], [9.714, 4.059, 3.034], [2.78, 2.424, 4.575], [8.987, 0.057, 3.968], [7.711, 2.296, 4.99], [1.677, 2.077, 7.305], [5.546, 7.757, 4.197], [4.605, 2.055, 2.149], [4.368, 5.506, 5.141], [6.694, 10.071, 2.482], [1.083, 2.174, 2.572], [9.707, 6.239, 9.512], [3.116, 4.667, 2.785], [1.802, 4.436, 5.878], [3.981, 9.351, 5.861], [0.732, 5.833, 4.108], [3.44, 10.153, 7.931], [5.897, 3.809, 6.937], [0.54, 6.351, 1.276], [3.597, 4.357, 7.942], [2.381, 2.091, 0.307], [10.385, 8.303, 3.119], [8.279, 6.691, 4.318], [1.594, 10.243, 1.593], [9.419, 1.118, 9.33], [4.416, 0.283, 3.804], [4.434, 1.606, 6.37], [5.287, 4.222, 0.626], [1.328, 9.659, 6.829], [6.446, 10.359, 5.31], [7.405, 2.637, 2.591], [6.82, 7.575, 9.778], [5.769, 5.389, 2.783], [9.184, 1.235, 1.64], [0.564, 4.198, 8.305], [7.755, 9.835, 0.139], [10.141, 9.122, 0.57], [5.363, 5.76, 9.166], [4.232, 2.189, 9.079], [0.172, 2.646, 5.065]], "Ti": [[2.792, 8.401, 7.032], [0.011, 10.378, 8.04], [4.695, 3.821, 2.374]]}}, "run_times": ["melt and quench on the learned potential PET-MAD-S 1.6 (with VASP's single points, to correct its pressure), 6 runs (97 to 100 atoms): 6,527 to 8,247 s each on 4 vCPUs (AMD EPYC).", "r²SCAN+rVV10 relaxation in VASP, 6 runs (97 to 100 atoms): 315 to 2,841 s each on 16 vCPUs (AMD EPYC, Intel Xeon).", "r²SCAN response to a field in VASP, 4 runs (97 to 100 atoms): 1,223 to 2,895 s each on 16 vCPUs (AMD EPYC, Intel Xeon).", "r²SCAN+rVV10 force constants in VASP, 4 runs (97 to 100 atoms): 712 to 1,027 s each on 16 vCPUs (AMD EPYC, Intel Xeon).", "r²SCAN+rVV10 elastic constants in VASP, 6 runs (97 to 100 atoms): 1,175 to 1,770 s each on 16 vCPUs (AMD EPYC, Intel Xeon).", "HSE06 levels in VASP, 4 runs (97 to 100 atoms): 216 to 404 s each on 16 vCPUs (AMD EPYC, Intel Xeon).", "r²SCAN optical spectrum in VASP, 4 runs (97 to 100 atoms): 518 to 1,348 s each on 16 vCPUs (AMD EPYC, Intel Xeon)."]}